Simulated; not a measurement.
{"formula": "HgGeF5", "space_group": "P-1", "property": "spin–orbit splittings at the band edges", "method": {"name": "r²SCAN with spin–orbit coupling", "program": "dft", "known_error": "In our tests on 11 semiconductors with no atom heavier than tellurium, r²SCAN's split-off energies were typically 5% under the measured ones (in Carrier and Wei, arXiv:cond-mat/0403409), while its gaps are usually too narrow, and its spin splittings have had only one test against measurement (Sakano et al., arXiv:1205.3005)."}, "notes": ["The bands, and so the gap, were made self-consistent with spin–orbit coupling, with no atom moved.", "The crystal has an inversion, which with time reversal keeps every level twofold, so no band's spins are split.", "Coordinates of k are in the reciprocal axes of the conventional cell.", "The remaining notes are on the crystal's structure and ground state.", "The gap of a halide in r²SCAN+rVV10 is typically 25 to 35% too narrow, by our tests."], "caution": "The crystal's structure or ground state is in some doubt; see the notes after the results.", "values": {"r²SCAN_gap_without_the_coupling_eV": 2.95, "r²SCAN_gap_with_the_coupling_eV": 2.92, "valence_top_at": "zone-boundary point k = (0.5, 0.5, 0.5)", "conduction_bottom_at": "zone-boundary point k = (0, 0, 0.5)", "valence_spin_splitting_meV": 0, "valence_spin_splitting_coefficient_α_eV_Å": 0, "conduction_spin_splitting_meV": 0, "conduction_spin_splitting_coefficient_α_eV_Å": 0}, "structure": {"cell": {"a": 5.506, "b": 5.641, "c": 7.128, "alpha": 69.27, "beta": 80.82, "gamma": 92.34}, "sites": [["Hg", "2i", 0.4124, 0.5965, 0.3385], ["Ge", "1a", 0, 0, 0], ["Ge", "1b", 0, 0, 0.5], ["F", "2i", -0.0138, 0.3324, 0.3896], ["F", "2i", 0.1143, 1.0483, 0.7242], ["F", "2i", 0.2427, 0.7961, 0.0646], ["F", "2i", 0.2033, 0.2633, 0.9669], ["F", "2i", 0.3087, 0.0401, 0.3724]], "relaxed_in": "r²SCAN+rVV10", "starting_structure": "a guess, made by putting other elements into another crystal's structure, and relaxing or resizing it with learned potentials"}, "ground_state": {"method": "r²SCAN+rVV10", "program": "dft", "energy_above_hull_meV_per_atom": 0, "magnetic_order": "none"}, "notes_on_the_results": {"notes": ["Without the coupling, neither edge is a threefold level that lies clear of the other bands, so no split-off energy is given.", "The remaining notes are on the crystal's structure and ground state.", "The crystal's relaxation moved far from the starting structure."]}, "run_times": {"this_property": ["r²SCAN single point (14 atoms, 48 k-points): 19 s on 4 vCPUs (AMD EPYC).", "r²SCAN single point (14 atoms, 200 k-points): 20 s on 16 vCPUs (Intel Xeon).", "r²SCAN single point with band energies, 2 runs (14 atoms, 48 k-points): 12 s (bands at 89 k-points) and 16 s (bands at 191 k-points) on 16 vCPUs (Intel Xeon).", "r²SCAN single point with band energies (14 atoms, 48 k-points, bands at 30 k-points): 21 s on 4 vCPUs (Intel Xeon).", "r²SCAN+SOC single point with band energies (14 atoms, 48 k-points, with a search for the band edges over many further k-points): 24 s on 16 vCPUs (Intel Xeon).", "Together these used 22 vCPU-minutes."]}}